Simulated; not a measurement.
{"formula": "CsBr", "space_group": "Pm-3m", "property": "relaxed structure and ground state", "method": {"name": "SCAN", "program": "VASP 6.6.1", "in_general": "The crystal is relaxed with density functional theory in VASP, a plane-wave PAW code, using SCAN, a meta-GGA functional, with spin. DFT starts from a learned potential's guess (PET-MAD or PET-OMat) where that lies near the starting structure, and from the starting structure too where the guess goes far. A few collinear magnetic orders are tried wherever a moment survives, and the relaxation keeps the starting symmetry unless such an order lowers it. All this is at 0 K, for perfectly ordered crystals, without zero-point energy, spin–orbit coupling, a Hubbard U or long-range dispersion forces. VASP gives the energies, forces and stresses, and our own optimiser moves the atoms and the cell, with the stress corrected for the finite cutoff."}, "values": {"volume_Å3_per_atom": 39.81, "density_g_per_cm3": 4.44, "formation_energy_eV_per_atom": -2.013, "band_gap_eV": 5.2, "least_direct_gap_eV": 5.2, "magnetic_order": "none"}, "structure": {"cell": {"a": 4.302}, "sites": [["Cs", "1a", 0, 0, 0], ["Br", "1b", 0.5, 0.5, 0.5]], "relaxed_in": "SCAN", "starting_structure": "a measured one from the Crystallography Open Database", "before_relaxation": {"space_group": "Pm-3m", "cell": {"a": 4.286}, "sites": [["Cs", "1a", 0, 0, 0], ["Br", "1b", 0.5, 0.5, 0.5]]}}, "measured": ["Measured at an unlisted temperature: a = 4.286 Å (Wyckoff, Crystal Structures, volume 1, 1963; COD 9008788). That cell is probably in the old kX units, and so may be 0.2% too short. The relaxed volume is 1.1% larger."], "notes_on_the_results": {"notes": ["Relaxed CsBr: space group Pm-3m, 2 atoms in the primitive cell, 39.81 Å³ per atom, 4.44 g/cm³", "Neighbours: Cs has 8 Br at 3.73 Å [CsBr₈ cube]. Br has 8 Cs at 3.73 Å.", "Formation energy: −2.013 eV per atom, from bcc Cs (space group Im-3m) and solid Br₂ (space group Cmce).", "Magnetism: no moments survive from a start with parallel spins.", "Band gap (SCAN): 5.20 eV, direct, at Γ."]}, "run_times": {"this_calculation": ["The learned potential PET-MAD, first guess at the structure, which DFT may not use (2 atoms): 14 s on 4 vCPUs (Intel Xeon).", "VASP, SCAN single point (2 atoms, 54 k-points, spin-polarised, light settings): 28 s on 4 vCPUs (AMD EPYC).", "The learned potential PET-OMat, finite-difference Hessian to precondition DFT's relaxation, 2 runs (2 atoms): 8 to 10 s each on 4 vCPUs (AMD EPYC).", "VASP, SCAN relaxation, 2 runs (2 atoms, 3 steps): 60 s (54 k-points) and 78 s (256 k-points) on 4 vCPUs (AMD EPYC).", "VASP, SCAN single point with band energies (2 atoms, 108 k-points, bands at 60 k-points): 67 s on 4 vCPUs (AMD EPYC).", "Together these used 18 vCPU-minutes."]}}